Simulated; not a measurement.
{"formula": "Zr4C2BiAs", "space_group": "P-6m2", "property": "optical response and colour of a metal", "method": {"name": "r²SCAN", "program": "dft", "known_error": "In our tests on 21 metals, its reflectance near 633 nm missed the measured one by 4 percentage points in the median, but by 19 to 28 in copper, TiN and AuAl₂, and in an earlier test by 38 in VN."}, "notes": ["The spectrum is that of independent particles, without local fields or spin–orbit coupling. The free electrons' damping isn't calculated, but taken as 0.1 eV. The transitions between bands are smeared by 0.1 eV, and their lifetimes, which would smooth peaks and dips, are left out.", "A reflectance is a flat surface's at normal incidence, and the colour is that of its mirror reflection in daylight. They and ε are means over polarisations. The film is free-standing and has that mean ε, and the sunlight is AM1.5G. The sphere is far smaller than the wavelength, and a value for a range is a mean over photon energy. The dip is the lowest clear local minimum from 390 to 750 nm, and its place is only rough.", "The lowest plasmon is taken as the first energy at which ε₁ rises through zero with an ε₂ under 2, or under 5 if that zero is sharp. The strongest peak of energy loss can lie far higher. Over 8 eV ε₁ often grazes zero, so the plasmon can be many eV wide, and another zero could have counted. Its energy hasn't been tested against measurement."], "values": {"unscreened_plasma_energy_of_free_electrons_eV": 3.74, "least_unscreened_plasma_energy_over_polarisations_eV": 1.71, "polarisation_of_plasmon_and_onset": "across c", "lowest_plasmon_eV": 18.51, "interband_onset_eV": null, "reflectance_percent": {"450 nm": 38, "550 nm": 54, "633 nm": 56, "650 nm": 56}, "permittivity_at_633_nm": {"ε1": -2.3, "ε2": 16}, "dip_in_reflectance": {"wavelength_nm": 440, "reflectance_percent": 37}, "interband_ε2": {"0.5 eV": 51, "0.75 eV": 43, "1 eV": 46, "1.25 eV": 33, "1.5 eV": 24, "2 eV": 16, "3 eV": 11, "5 eV": 9.5}, "plasmonic_quality_−ε1/ε2_at_633_nm": 0.14, "colour_CIELAB": {"L*": 78, "a*": -1, "b*": 15, "C*": 15}, "sunlight_absorbed_by_an_opaque_piece_percent": 43, "daylight_through_a_10_nm_film_percent": 32, "width_of_hyperbolic_range_eV": 0.0, "absorption_of_a_small_sphere_in_water_um2_per_um3": {"400 to 700 nm": 18, "700 to 1350 nm": 4.8}, "mean_interband_ε2_from_800_to_2500_nm": 39}, "structure": {"cell": {"a": 3.468, "c": 13.545}, "sites": [["Zr", "2g", 0, 0, 0.3607], ["Zr", "2h", "1/3", "2/3", 0.1793], ["C", "2i", "2/3", "1/3", 0.2673], ["Bi", "1a", 0, 0, 0], ["As", "1d", "1/3", "2/3", 0.5]], "relaxed_in": "r²SCAN", "starting_structure": "a calculated one from the Open Quantum Materials Database"}, "ground_state": {"method": "r²SCAN", "program": "dft", "energy_above_hull_meV_per_atom": 37, "magnetic_order": "none"}, "notes_on_the_results": {"notes": ["The free electrons' plasma energy is 3.74 eV (4.4 across c and 1.7 along c). The plasmon is given for light polarised across c, where the crystal conducts best. That polarisation's ε₁ first rises through zero at 2.58 eV, but with an ε₂ of 7.7 that is too damped to count as a plasmon. The lowest zero that is sharp, or has little loss, is the plasmon at 18.51 eV.", "Up to 8 eV, the mean ε₂ of the transitions between bands has a local peak of 14 at 4.0 eV. For light polarised across c, the ε₂ of the transitions between bands is already over 1 at 0.3 eV, the lowest energy that is looked at, so no onset is given. A clear window, in which it stays under 1 just above the plasmon, is looked for only where the plasmon lies under 5 eV.", "At 633 nm, by axis, ε is −7.7 + 17i across c and 8.7 + 16i along c. Depending on the polarisation, it reflects 62% across c and 44% along c, a contrast of 17 points by the unrounded values.", "Between 0.5 and 5 eV, a small sphere of it in water absorbs with its most prominent peak at 2.52 eV, where its cross-section for each volume is 25 μm² per μm³ and ε is −0.95 + 8.0i for the polarisation that absorbs most. By 5 eV that cross-section has risen further, to 53. The sphere's plasmon needs ε₁ near −3.5 and a small ε₂.", "From 1.26 eV to 2.58 eV, ε₁ is negative for one polarisation and positive for another, and that is the widest of several such stretches. But to count as hyperbolic it has to be larger in size than ε₂ in both, and no such range is 0.05 eV wide. Within that stretch it comes nearest at 2.10 eV, where ε is −7.4 + 14i across c and 9.1 + 17i along c."]}, "run_times": {"this_property": ["r²SCAN single point with independent-particle optics (8 atoms, 588 k-points, 106 bands, k·p interpolation between the k-points): 82 s on 4 vCPUs (AMD EPYC)."]}}